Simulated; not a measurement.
{"formula": "ErWO4Cl", "space_group": "C2/m", "property": "relaxed structure and formation energy", "method": {"name": "r²SCAN", "program": "our DFT code", "known_error": "On compounds of trivalent lanthanides with 4f in the core in our tests, it missed measured volumes by 1.5% and five formation enthalpies by 0.1 eV per atom on average. Its competing phases and elements may have used any of our builds. Put on one zero, their energies agreed within 0.13 meV per atom in nine of ten, but about one magnetic run in fifty ended in another state."}, "notes": ["A learned potential took the relaxation's first steps, and DFT finished it. No distortion of lower symmetry was looked for, except any that an order of spins or orbitals brings, so the crystal may be unstable against one.", "The values with spin–orbit coupling rest on a further run, with no atom moved. All the others leave it out. In our tests on six compounds, our DFT code and VASP differed by 0.01 eV per atom on average in the coupling's effect on the formation energy.", "The hull is built from a list of measured and predicted phases of these elements, in the same method. Most of those were relaxed by a learned potential and then loosely by DFT, which in a few left the potential's cell as it was.", "A label such as O1 counts that element's sites, in the structure's order.", "Our list of phases has no other structure of this formula, so none was compared.", "Er is calculated as trivalent, with its 4f electrons held in the core, so their moment and levels are left out. Its PAW file is pslibrary's, regenerated with an added f projector that was set by agreement with VASP.", "Holding 4f in the core leaves false steps in formation energy from one lanthanide to the next. In our tests against measurement, and relative to La₂O₃, the sesquioxides in plain r²SCAN are bound too weakly by 0.4 eV for each Pr, 0.25 for Nd and 0.1 for Sm, and too strongly by up to 0.1 for Tb to Er and 0.2 for Tm. Gd's and Lu's, with 4f in the valence, are 0.15 and 0.2 too weak on that scale. The steps are smaller in alloys. The energy above the hull mostly cancels these steps. A frozen 4f shell overstates the lanthanides' contraction. In our r²SCAN tests against measured cells, insulators' volumes were typically 2% too large with Pr or Nd and 1 to 2% too small with Dy to Tm, against 0.5% too large with Y, La or Lu.", "The gap in r²SCAN is usually too narrow, but the 4f levels that are left out, above all Pr's and Tb's, can really lie inside a wide gap, and make the real one narrower still.", "Its values with spin–orbit coupling are our DFT code's without it, plus the changes that VASP finds in r²SCAN, since our DFT code can't add it with our PAW files that hold 4f electrons in the core."], "caution": "Some of these results are doubtful; see the notes after them.", "values": {"formation_energy_eV_per_atom": -2.855, "energy_above_hull_meV_per_atom": 0, "band_gap_eV": 3.58, "gap_is_direct": false, "least_direct_gap_eV": 3.94, "density_g_per_cm3": 6.3, "volume_Å3_per_atom": 16.96, "magnetic_order_without_4f_moments": "none", "formation_energy_with_spin_orbit_eV_per_atom": -2.836, "band_gap_with_spin_orbit_eV": 3.53, "least_direct_gap_with_spin_orbit_eV": 3.88, "dimensions_of_bonding": 3, "is_polar": false, "nearest_neighbours_Å": {"W–O": 1.75, "Er–O": 2.25, "Er–Cl": 2.69}, "neighbours": {"Er": "6 O (4 at 2.25 to 2.27 and 2 at 2.59 Å) and 2 Cl at 2.69 and 2.74 Å [ErO₆Cl₂ triangular dodecahedron]", "W": "4 O (1 at 1.75, 1 at 1.77 and 2 at 1.79 Å) [WO₄ tetrahedron, angles 101 to 112°]", "O1": "1 W at 1.75 Å and 1 Er at 2.27 Å", "O2": "1 W at 1.77 Å and 1 Er at 2.26 Å", "O3": "1 W at 1.79 Å and 2 Er at 2.25 and 2.59 Å", "Cl": "2 Er at 2.69 and 2.74 Å (106° apart)"}, "shortest_distances_of_other_pairs_Å": {"Er–W": 3.32, "W–W": 3.85}, "lowest_mixture_of_other_formulas": [{"formula": "Er2W3O12", "space_group": "C2/c", "share_of_atoms": 0.809, "formation_energy_eV_per_atom": -2.885, "structure_is_from": "the Materials Project"}, {"formula": "ErCl3", "space_group": "C2/m", "share_of_atoms": 0.191, "formation_energy_eV_per_atom": -2.635}], "energy_above_that_mixture_meV_per_atom": -18}, "structure": {"cell": {"a": 10.194, "b": 7.182, "c": 6.809, "beta": 107.72}, "sites": [["Er", "4i", 0.2231, 0, 0.1133], ["W", "4i", 0.3632, 0, 0.733], ["O", "4i", 0.2971, 0, 0.463], ["O", "4i", 0.4549, 0, 0.1928], ["O", "8j", 0.2015, 0.3079, 0.156], ["Cl", "4i", 0.0095, 0, 0.7653]], "relaxed_in": "r²SCAN", "before_relaxation": {"source": "a calculated one from the Materials Project", "space_group": "C2/m", "cell": {"a": 10.329, "b": 7.32, "c": 6.964, "beta": 107.91}, "sites": [["Er", "4i", 0.2224, 0, 0.1194], ["W", "4i", 0.3629, 0, 0.7344], ["O", "4i", 0.2955, 0, 0.4637], ["O", "4i", 0.4531, 0, 0.1927], ["O", "8j", 0.2009, 0.3062, 0.1555], ["Cl", "4i", 0.0113, 0, 0.7729]]}}, "notes_on_the_results": {"notes": ["In a separate calculation of its elastic constants at 0 K, a strain lowered the structure's energy, so it came out mechanically unstable. These values are for it undistorted.", "Through its 6 O and 2 Cl, Er shares edges with 3 Er and 1 W, and corners with 4 W. Through its 4 O, W shares an edge with 1 Er, and corners with 4 Er.", "The formation energy is relative to hcp Er (taken without spin, though weak 5d moments would lower that metal by about 20 meV per atom in r²SCAN with 4f frozen), bcc W, O₂ molecules and Cl₂ molecules.", "The relaxed crystal is itself among the listed phases, one from the Materials Project, and the Materials Project or the COD lists a sample in its space group.", "No moments survive from a start with parallel spins.", "The band gap is indirect, from the zone-boundary point k = (0.5, 0.5, 0) to the zone-boundary point k = (0, 0, 0.5). The least direct gap lies at a point near k = (0.09, 0, 0.12). Here k is in the reciprocal axes of the conventional cell.", "In VASP's r²SCAN, the gap with spin–orbit coupling is 3.54 eV, against 3.58 eV without it."]}, "run_times": {"relaxation_and_ground_state": ["The learned potential PET-OMat, first guess at the structure, which DFT may not use (14 atoms): 15 s on 4 vCPUs (AMD EPYC).", "Our DFT code, r²SCAN single point (14 atoms, 48 k-points, spin-polarised): 16 s on 4 vCPUs (AMD EPYC).", "Our DFT code, r²SCAN single point (14 atoms, 180 k-points): 7 s on 16 vCPUs (AMD EPYC).", "Our DFT code, r²SCAN relaxation (14 atoms, 48 k-points, 7 steps): 10 s on 16 vCPUs (AMD EPYC).", "Our DFT code, r²SCAN single point with band energies, 2 runs (14 atoms, 48 k-points): 7 s (bands at 59 k-points) and 9 s (bands at 107 k-points) on 16 vCPUs (AMD EPYC).", "Our DFT code, r²SCAN single point with band energies (14 atoms, 48 k-points, bands at 21 k-points): 15 s on 4 vCPUs (AMD EPYC)."]}}